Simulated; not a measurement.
{"series": "Guests put into the same voids of amorphous Ni₅₅W₄₅, in which only the guest changes", "guest": "V", "host": "amorphous Ni₅₅W₄₅", "what": "One extra V atom, put in turn into each cell's roomiest void and the roomiest that lies 4.5 Å or more from that, and the lowest way that was found out of the place in which it comes to rest. That can be the site of a host atom, which it has pushed away. These are single hops, often uphill or with neighbours moving too, and not a path across the film.", "method": "Plane-wave PAW DFT in our DFT code, in neutral cells at the host's own lattice, with a Gaussian smearing of 0.1 eV and no vibrational terms. r²SCAN relaxed the atoms to about 0.025 eV/Å, and ran climbing-image elastic bands to 0.06, at the one k-point (¼, ¼, ¼) and without the program's default test that a top has only one unstable direction. Its energies are single points with a search for lower electronic states, on a shifted 2×2×2 mesh, with a smooth cutoff centred on 510 eV, and are extrapolated to no smearing. PBEsol and RPBE have the same structures, scaled to the host's volume in that functional, with no relaxation or search of their own, so a very low barrier can come out negative. They start from r²SCAN's state, or for a foreign guest from V to Ni afresh, with a moment on it.", "search": "The learned potential PET-MAD-S 1.6 let the guest fall, up to six times, to any lower state that it found within 2 Å or behind a barrier under 0.3 eV. It then pulled it in up to 16 directions until it rested in a well 2 Å or more away, and relaxed up to six of those paths. r²SCAN ran up to four of the lowest. From r²SCAN's start, another learned potential then made bands to up to 32 points around the guest, and r²SCAN ran up to three of the lowest. Where r²SCAN met a lower start, both searches proposed again from there, for up to six rounds in all. r²SCAN's lowest band from the last start that moves the guest 1.8 Å or more is given, with any that ends in a well preferred. In 2 of the voids a like guest's result pointed to a much lower path or site, so its path, or its whole structure with this guest in its place, was tried too, with more rounds from any lower start. ", "definitions": "The solution energy is the cell's with the guest, less the host's and that of an atom of the guest's element. Where the host relaxed to a lower state once the guest was taken out, that state is the reference (host_settled_by_eV). The barrier is the path's top over its start, and the top over the element is the sum of those two. Any settling of the glass along the path counts in its top and end. An element's reference is its crystal, relaxed in each functional: body-centred cubic V. A rate is (kT/h) exp(−barrier/kT), with that prefactor assumed, for a guest that is already at the start. It ignores the hop back, and so is no rate of diffusion. Neighbours lie within 0.45 Å of the sum of the two covalent radii. Charges and volumes are Bader's, and are null where the program warned of unstable basins at or beside the guest, and for Be, whose charges proved erratic. Moments are Hirshfeld's, and in a host that is otherwise no magnet a small one on the cell alone may be an artefact. atoms_near lists those within 3.6 Å of the guest, by their x, y and z from it in Å. band is at the one k-point, and gives each image's distance of the guest from its start in Å, and its energy in eV. Of the other bands, an unfinished one was usually stopped as too high, so its top is no saddle, and one to no well ends under 0.05 eV below its top. band's_warnings are the program's own codes. estimated_change_at_a_relaxed_volume_eV comes from the pressures and the bulk modulus, and isn't included in any value.", "lab_check": "This missed its check. In 16 scored cases in glasses of metals alone, the main method's mean barrier was on average 48% from the measured activation energy of diffusion (Hahn et al., 1987; Dörner and Mehrer, 1991; Sharma et al., 1994; Faupel et al., 2003; Rigoni et al., 2024), and too low in all, where our mark was 20%. So these single hops' barriers and rates shouldn't be taken for those of long-range diffusion. Changes between guests in one glass were off by a mean of 0.18 eV, or 65% of their measured size, and 8 of the 8 over 0.3 eV had the right sign. Ag's mean barrier in CuZr was 32% over a doubtful measurement that we had set aside beforehand. No solution energy was checked.", "known_errors": "Sites differ, so in nitrides and carbides a case's mean solution energy has a standard error of about 0.24 eV (34% of its typical size), and its mean barrier one of 0.23 eV (18%). In other hosts those are 0.16 eV (26%) and 0.18 eV (16%). A missed path leaves a barrier too high, and a missed site leaves a solution energy too high and usually its barrier too low. A settling of the glass that no run exposed counts as binding, and leaves a solution energy too low. The later rounds of the search lowered the first round's top by over 0.1 eV in 161 of 791 voids. In 5% of hops the motion across the top is chiefly the host's, so the barrier of the guest's own step may differ. In 15 cases, a search twice as hard from another seed moved 90 solution energies by a mean of 0.24 eV (31% of their mean size): 22 down and 14 up by over 0.1 eV, and at worst by 2.0. It moved 88 barriers by a mean of 0.29 eV (22% of their mean size): 22 down and 24 up by over 0.1 eV, and at worst by 2.5. It moved those 15 cases' mean barriers by a mean of 0.16 eV (12% of their mean size). Going from the one k-point to the mesh moved 1309 barriers of voids and vacancies by a mean of 0.05 eV (5% of their mean size), and a 3×3×3 mesh then moved 16 voids' barriers by a mean of 0.02 eV (1% of their mean size). VASP's r²SCAN, on the same structures, differed from 23 barriers by a mean of 0.005 eV (0.5% of their mean size). The test of a top's order left 13 voids' barriers unchanged, 12 of them in metallic glasses. Three more, in trial cells of nitrides, gave no comparison, as the repeat found a lower start. No larger cell was tried.", "the_host": {"cells": "3 periodic cells with no surface, chosen from four or five for a low energy and no strong Bragg peak, though so small a cell can be partly ordered or demixed. Learned potentials quenched them from the melt (NEP89, under 1 GPa, at about 2 and 30 K/ps; PET-MAD-S 1.6 at about 60 K/ps). The learned PET-MAD-S 1.6 annealed each briefly and kept whichever of 520 or more local disturbances, swaps of unlike atoms among them, lowered it, and r²SCAN relaxed it to about zero stress. Such a glass can still settle further, and a deposited film can be more porous, less pure or crystalline.", "atoms_in_a_cell": {"Ni": 55, "W": 45}, "in_r²SCAN_without_spin": {"density_g_cm3": 14.75, "one_cell's_rough_bulk_modulus_GPa": 280, "states_at_the_Fermi_level_per_eV_and_atom": 0.85, "mean_Bader_charges_e": {"Ni": -0.38, "W": 0.46}}}, "over_the_voids": {"solution_energy_eV": {"count": 6, "mean": {"r²SCAN": -0.24, "PBEsol": -0.23, "RPBE": -0.16}, "r²SCAN's_range": [-1.04, 1.32], "r²SCAN's_standard_error": 0.37, "methods'_agreement_beyond_0.05_eV": {"on_each_member's_sign": {"agree": 5, "disagree": 0, "too_close_to_tell": 1}, "on_each_pair's_order": {"agree": 15, "disagree": 0}}}, "barrier_eV": {"count": 6, "mean": {"r²SCAN": 2.07, "PBEsol": 2.1, "RPBE": 1.93}, "r²SCAN's_range": [0.7, 3.39], "r²SCAN's_standard_error": 0.4, "methods'_agreement_beyond_0.05_eV": {"on_each_member's_sign": {"agree": 6, "disagree": 0}, "on_each_pair's_order": {"agree": 14, "disagree": 0, "too_close_to_tell": 1}}}, "top_over_the_element_eV": {"count": 6, "mean": {"r²SCAN": 1.83, "PBEsol": 1.86, "RPBE": 1.77}, "r²SCAN's_range": [0.71, 2.8], "r²SCAN's_standard_error": 0.31, "methods'_agreement_beyond_0.05_eV": {"on_each_member's_sign": {"agree": 6, "disagree": 0}, "on_each_pair's_order": {"agree": 15, "disagree": 0}}}}, "voids": [{"cell": 1, "took_the_site_of_a_host_atom": "Ni", "solution_energy_eV": {"r²SCAN": -0.85, "PBEsol": -0.88, "RPBE": -0.69}, "barrier_eV": {"r²SCAN": 2.6, "PBEsol": 2.61, "RPBE": 2.47}, "top_over_the_element_eV": {"r²SCAN": 1.75, "PBEsol": 1.73, "RPBE": 1.78}, "end_over_start_eV": {"r²SCAN": 0.64, "PBEsol": 0.65, "RPBE": 0.53}, "log10_of_the_hop's_rate_per_s": {"100 °C": {"r²SCAN": -22.3, "PBEsol": -22.3, "RPBE": -20.4, "spread": 1.9}, "400 °C": {"r²SCAN": -6.3, "PBEsol": -6.4, "RPBE": -5.3, "spread": 1.1}}, "in_r²SCAN": {"start's_distance_from_the_void_Å": 1.9, "at_the_start": {"neighbours": {"Ni": {"count": 7, "shortest_Å": 2.58, "mean_Å": 2.76}, "W": {"count": 7, "shortest_Å": 2.54, "mean_Å": 2.88}}, "charge_e": 0.95, "volume_Å³": 10.4, "moment_μB": 0.0, "atoms_near": "W 0.18 0.18 2.53; Ni 2.00 -0.50 -1.55; W -2.51 -0.61 -0.48; W 2.27 1.30 0.32; W -0.31 -0.94 -2.45; Ni 0.02 2.35 1.27; Ni -1.70 -1.30 1.74; Ni 0.59 -2.12 1.68; Ni -0.97 -2.57 -0.30; Ni -1.92 1.77 -1.03; Ni 0.30 2.81 -0.94; W -2.26 1.46 1.51; W 1.45 -2.77 -0.53; W 1.76 1.65 -2.49"}, "host_atoms_displaced_over_1_Å_at_the_start": {"Ni": 3}, "rise_in_the_cell's_pressure_on_insertion_GPa": 2.28, "estimated_change_at_a_relaxed_volume_eV": {"solution_energy": -0.08, "barrier": -0.06}, "at_the_top": {"neighbours": {"Ni": {"count": 7, "shortest_Å": 2.2, "mean_Å": 2.5}, "W": {"count": 6, "shortest_Å": 2.76, "mean_Å": 2.97}}, "charge_e": 1.03, "volume_Å³": 9.8, "moment_μB": 0.3, "cell's_moment_μB": 1.6, "moment's_size_in_each_method_μB": {"r²SCAN": 0.3, "PBEsol": 0.0, "RPBE": 0.0}, "atoms_near": "Ni 1.00 1.00 -1.69; Ni -0.49 -1.11 1.89; Ni -2.11 -1.26 -0.19; Ni 1.76 -1.49 0.93; Ni -1.02 2.23 -0.61; Ni 2.56 0.35 -0.18; W -0.94 1.38 2.20; W -1.52 0.26 -2.34; W -0.26 -2.83 -0.36; W 1.24 2.58 0.46; Ni 0.74 -1.17 -2.61; W 1.85 0.74 2.30; Ni -2.80 -0.24 1.87; W -3.36 0.87 -0.29; Ni 2.82 -1.79 -1.18"}, "moving_most_across_the_top": "W, 2.9 Å from the guest", "at_the_end": {"neighbours": {"Ni": {"count": 9, "shortest_Å": 2.36, "mean_Å": 2.53}, "W": {"count": 4, "shortest_Å": 2.69, "mean_Å": 2.96}}, "charge_e": 1.09, "volume_Å³": 9.7, "moment_μB": 0.0}, "jump_Å": 3.22, "neighbours_left_behind": 9, "other_atoms_that_moved_over_1_Å": ["W 2.8", "Ni 2.7", "W 2.5"], "band": [[0.0, 0.0], [0.2, 0.37], [0.4, 1.29], [0.6, 1.42], [1.1, 1.89], [1.5, 2.26], [1.7, 2.78], [1.7, 2.28], [2.0, 1.75], [2.9, 1.06], [3.2, 0.74]], "other_bands'_tops_eV": ["4.57", "4.95", "4.99", "4.15 (to no well)", "5.40 (unfinished)", "5.81 (unfinished)"], "proposed_paths_that_gave_no_band": 1, "moved_with_spin": false, "rise_in_the_cell's_pressure_from_start_to_top_GPa": 0.81}}, {"cell": 1, "took_the_site_of_a_host_atom": "W", "solution_energy_eV": {"r²SCAN": 0.22, "PBEsol": 0.21, "RPBE": 0.22}, "barrier_eV": {"r²SCAN": 2.59, "PBEsol": 2.64, "RPBE": 2.57}, "top_over_the_element_eV": {"r²SCAN": 2.8, "PBEsol": 2.86, "RPBE": 2.78}, "end_over_start_eV": {"r²SCAN": 1.98, "PBEsol": 2.06, "RPBE": 2.02}, "log10_of_the_hop's_rate_per_s": {"100 °C": {"r²SCAN": -22.0, "PBEsol": -22.8, "RPBE": -21.8, "spread": 1.0}, "400 °C": {"r²SCAN": -6.2, "PBEsol": -6.6, "RPBE": -6.1, "spread": 0.5}}, "in_r²SCAN": {"start's_distance_from_the_void_Å": 2.1, "at_the_start": {"neighbours": {"Ni": {"count": 5, "shortest_Å": 2.45, "mean_Å": 2.77}, "W": {"count": 8, "shortest_Å": 2.58, "mean_Å": 2.77}}, "charge_e": 0.83, "volume_Å³": 10.4, "moment_μB": 0.0}, "host_atoms_displaced_over_1_Å_at_the_start": {"Ni": 2, "W": 2}, "rise_in_the_cell's_pressure_on_insertion_GPa": 2.9, "estimated_change_at_a_relaxed_volume_eV": {"solution_energy": -0.13, "barrier": -0.12}, "at_the_top": {"neighbours": {"Ni": {"count": 5, "shortest_Å": 2.32, "mean_Å": 2.6}, "W": {"count": 6, "shortest_Å": 2.44, "mean_Å": 2.89}}, "charge_e": 0.91, "volume_Å³": 10.8, "moment_μB": 0.0, "cell's_moment_μB": 0.8}, "moving_most_across_the_top": "the guest", "at_the_end": {"neighbours": {"Ni": {"count": 5, "shortest_Å": 2.34, "mean_Å": 2.48}, "W": {"count": 6, "shortest_Å": 2.52, "mean_Å": 2.75}}, "charge_e": 0.89, "volume_Å³": 10.1, "moment_μB": 0.0}, "jump_Å": 2.68, "neighbours_left_behind": 7, "other_atoms_that_moved_over_1_Å": ["W 2.5", "Ni 1.9"], "band": [[0.0, 0.0], [0.1, 0.13], [0.2, 0.66], [0.3, 1.36], [0.6, 1.78], [1.2, 2.19], [1.9, 2.62], [2.4, 2.29], [2.6, 2.1], [2.7, 2.01]], "other_bands'_tops_eV": ["3.02", "3.04", "3.35 (unfinished)", "5.32 (unfinished)"], "moved_with_spin": false, "rise_in_the_cell's_pressure_from_start_to_top_GPa": 1.21}}, {"cell": 2, "took_the_site_of_a_host_atom": "Ni", "solution_energy_eV": {"r²SCAN": -0.95, "PBEsol": -0.97, "RPBE": -0.86}, "barrier_eV": {"r²SCAN": 3.39, "PBEsol": 3.48, "RPBE": 3.17}, "top_over_the_element_eV": {"r²SCAN": 2.44, "PBEsol": 2.52, "RPBE": 2.31}, "end_over_start_eV": {"r²SCAN": 2.78, "PBEsol": 2.93, "RPBE": 2.68}, "log10_of_the_hop's_rate_per_s": {"100 °C": {"r²SCAN": -32.8, "PBEsol": -34.2, "RPBE": -29.9, "spread": 4.3}, "400 °C": {"r²SCAN": -12.2, "PBEsol": -12.9, "RPBE": -10.6, "spread": 2.3}}, "in_r²SCAN": {"start's_distance_from_the_void_Å": 1.3, "at_the_start": {"neighbours": {"Ni": {"count": 6, "shortest_Å": 2.37, "mean_Å": 2.65}, "W": {"count": 8, "shortest_Å": 2.58, "mean_Å": 2.86}}, "charge_e": 0.95, "volume_Å³": 9.9, "moment_μB": 0.3, "cell's_moment_μB": 0.8, "moment's_size_in_each_method_μB": {"r²SCAN": 0.3, "PBEsol": 0.0, "RPBE": 0.0}, "atoms_near": "Ni -1.66 0.08 1.69; Ni -1.71 -1.90 -0.06; Ni -2.48 0.30 -0.61; W 1.41 0.50 -2.11; Ni -0.86 1.82 -1.66; W 0.50 1.50 2.09; W 2.38 -1.07 0.26; W -1.09 -0.58 -2.43; Ni 0.47 -2.61 0.82; W 0.47 -2.50 -1.63; Ni 2.69 1.38 0.31; W -1.64 2.49 0.59; W 0.84 -1.10 2.79; W 0.99 2.96 -0.25"}, "host_atoms_displaced_over_1_Å_at_the_start": {"Ni": 1}, "rise_in_the_cell's_pressure_on_insertion_GPa": 2.14, "estimated_change_at_a_relaxed_volume_eV": {"solution_energy": -0.07, "barrier": -0.14}, "at_the_top": {"neighbours": {"Ni": {"count": 4, "shortest_Å": 2.33, "mean_Å": 2.67}, "W": {"count": 8, "shortest_Å": 2.45, "mean_Å": 2.79}}, "charge_e": 0.81, "volume_Å³": 10.1, "moment_μB": 0.0, "atoms_near": "Ni -1.96 1.06 -0.70; W 0.22 2.18 1.09; W 0.63 -2.07 1.14; Ni 2.03 0.53 1.46; W 1.01 -1.66 -1.73; Ni 0.00 2.21 -1.49; W -1.62 -1.74 -1.23; W 2.42 0.75 -1.05; W -0.21 0.23 3.00; Ni 2.82 -1.31 0.25; W -1.01 0.20 -3.00; W -2.35 1.41 1.69; Ni -3.11 -0.85 0.47; Ni 1.25 0.81 -3.21"}, "moving_most_across_the_top": "W, 2.4 Å from the guest", "at_the_end": {"neighbours": {"Ni": {"count": 5, "shortest_Å": 2.32, "mean_Å": 2.54}, "W": {"count": 7, "shortest_Å": 2.42, "mean_Å": 2.76}}, "charge_e": 0.79, "volume_Å³": 9.5, "moment_μB": 0.0}, "jump_Å": 2.6, "neighbours_left_behind": 8, "other_atoms_that_moved_over_1_Å": ["W 2.1", "Ni 1.5", "W 1.5"], "band": [[0.0, 0.0], [0.0, 0.09], [0.1, 0.31], [0.3, 0.97], [0.8, 1.83], [1.2, 2.39], [1.6, 3.06], [1.8, 3.31], [2.1, 3.13], [2.3, 2.89], [2.6, 2.69]], "other_bands'_tops_eV": ["3.69 (unfinished)", "4.06 (unfinished)", "4.46 (unfinished)", "5.12 (unfinished)"], "moved_with_spin": true, "rise_in_the_cell's_pressure_from_start_to_top_GPa": 1.57}}, {"cell": 2, "took_the_site_of_a_host_atom": "W", "solution_energy_eV": {"r²SCAN": -1.04, "PBEsol": -1.07, "RPBE": -0.93}, "barrier_eV": {"r²SCAN": 1.75, "PBEsol": 1.78, "RPBE": 1.55}, "top_over_the_element_eV": {"r²SCAN": 0.71, "PBEsol": 0.71, "RPBE": 0.62}, "end_over_start_eV": {"r²SCAN": -0.34, "PBEsol": -0.34, "RPBE": -0.27}, "log10_of_the_hop's_rate_per_s": {"100 °C": {"r²SCAN": -10.7, "PBEsol": -11.2, "RPBE": -8.0, "spread": 3.2}, "400 °C": {"r²SCAN": 0.1, "PBEsol": -0.2, "RPBE": 1.5, "spread": 1.7}}, "in_r²SCAN": {"start's_distance_from_the_void_Å": 3.6, "at_the_start": {"neighbours": {"Ni": {"count": 6, "shortest_Å": 2.39, "mean_Å": 2.49}, "W": {"count": 6, "shortest_Å": 2.46, "mean_Å": 2.88}}, "charge_e": 0.93, "volume_Å³": 9.9, "moment_μB": 0.0, "atoms_near": "Ni 1.70 1.65 -0.31; Ni 1.72 -0.41 -1.69; Ni 0.42 -1.42 1.95; W -2.03 -1.37 0.27; Ni -1.12 0.55 2.15; Ni -0.25 1.07 -2.28; Ni 1.31 0.90 2.12; W 2.58 -0.59 0.59; W -2.43 1.20 -0.47; W -0.54 -1.39 -2.37; W -0.45 2.97 -0.46; Ni -0.53 -3.25 -0.37; W 1.92 -2.83 -0.88"}, "host_atoms_displaced_over_1_Å_at_the_start": {"Ni": 1, "W": 2}, "rise_in_the_cell's_pressure_on_insertion_GPa": 2.02, "estimated_change_at_a_relaxed_volume_eV": {"solution_energy": -0.06, "barrier": -0.07}, "at_the_top": {"neighbours": {"Ni": {"count": 8, "shortest_Å": 2.36, "mean_Å": 2.71}, "W": {"count": 5, "shortest_Å": 2.44, "mean_Å": 2.74}}, "charge_e": 0.9, "volume_Å³": 10.2, "moment_μB": 0.0, "atoms_near": "Ni -0.61 0.29 2.26; Ni -0.99 2.06 0.82; Ni 1.53 0.53 -1.81; W -2.41 -0.36 -0.20; Ni -0.81 -2.32 -0.65; W 2.50 0.39 0.54; W -0.77 -0.47 -2.56; W 1.78 -1.88 -1.09; Ni 1.28 2.51 -0.40; Ni 1.11 1.88 2.04; Ni 0.82 -2.71 1.03; Ni -0.45 1.99 -2.24; W -1.54 -2.01 1.88"}, "moving_most_across_the_top": "Ni, 2.4 Å from the guest", "at_the_end": {"neighbours": {"Ni": {"count": 5, "shortest_Å": 2.49, "mean_Å": 2.64}, "W": {"count": 8, "shortest_Å": 2.54, "mean_Å": 2.83}}, "charge_e": 0.94, "volume_Å³": 10.1, "moment_μB": 0.0}, "jump_Å": 2.39, "neighbours_left_behind": 6, "other_atoms_that_moved_over_1_Å": ["Ni 2.6", "Ni 2.5"], "band": [[0.0, 0.0], [0.2, 0.04], [0.5, 0.33], [0.7, 0.88], [0.9], [1.0, 1.79], [1.3, 1.67], [1.5, 1.54], [2.0, 1.02], [2.4, 0.05], [2.4, -0.32]], "other_bands'_tops_eV": ["2.07", "2.61 (unfinished)", "2.62 (unfinished)", "2.87 (unfinished)", "4.19 (unfinished)"], "moved_with_spin": false, "rise_in_the_cell's_pressure_from_start_to_top_GPa": 0.93}}, {"cell": 3, "took_the_site_of_a_host_atom": "Ni", "solution_energy_eV": {"r²SCAN": 1.32, "PBEsol": 1.29, "RPBE": 1.26}, "barrier_eV": {"r²SCAN": 0.7, "PBEsol": 0.75, "RPBE": 0.67}, "top_over_the_element_eV": {"r²SCAN": 2.02, "PBEsol": 2.04, "RPBE": 1.93}, "end_over_start_eV": {"r²SCAN": -0.09, "PBEsol": -0.04, "RPBE": -0.15}, "log10_of_the_hop's_rate_per_s": {"100 °C": {"r²SCAN": 3.4, "PBEsol": 2.8, "RPBE": 3.8, "spread": 1.0}, "400 °C": {"r²SCAN": 7.9, "PBEsol": 7.5, "RPBE": 8.1, "spread": 0.6}}, "in_r²SCAN": {"start's_distance_from_the_void_Å": 1.6, "at_the_start": {"neighbours": {"Ni": {"count": 7, "shortest_Å": 2.36, "mean_Å": 2.58}, "W": {"count": 7, "shortest_Å": 2.42, "mean_Å": 2.95}}, "charge_e": 0.98, "volume_Å³": 9.5, "moment_μB": 0.3, "cell's_moment_μB": 0.6, "moment's_size_in_each_method_μB": {"r²SCAN": 0.3, "PBEsol": 0.0, "RPBE": 0.0}, "atoms_near": "Ni -1.25 -1.79 -0.90; Ni -0.30 0.58 -2.28; Ni -0.39 -0.92 2.16; W 2.05 0.04 1.28; Ni -2.32 -0.07 0.93; Ni 1.08 2.30 0.36; W -1.47 2.21 -0.46; W 0.86 -1.40 -2.24; W -0.66 1.37 2.39; Ni 1.19 -2.33 1.27; Ni -2.45 0.28 -1.64; W 2.52 0.84 -1.35; Ni 2.66 -1.71 -0.63; W 0.62 2.63 -2.18; W -1.58 -2.84 1.29"}, "host_atoms_displaced_over_1_Å_at_the_start": {"Ni": 1}, "rise_in_the_cell's_pressure_on_insertion_GPa": 3.06, "estimated_change_at_a_relaxed_volume_eV": {"solution_energy": -0.14, "barrier": -0.04}, "at_the_top": {"neighbours": {"Ni": {"count": 6, "shortest_Å": 2.17, "mean_Å": 2.37}, "W": {"count": 6, "shortest_Å": 2.4, "mean_Å": 2.9}}, "charge_e": 0.88, "volume_Å³": 9.1, "moment_μB": 0.0, "atoms_near": "Ni -0.84 1.57 -1.23; Ni -0.74 0.11 2.10; Ni -1.81 -0.75 -1.14; Ni 1.06 -1.38 1.49; W 1.70 1.21 1.20; Ni 2.19 -0.76 -0.72; W 0.36 -0.07 -2.53; W 0.22 -2.60 -0.91; Ni -2.58 0.98 0.67; W -2.13 -1.74 1.19; W 2.06 1.86 -1.49; Ni 0.48 3.21 0.19; W -1.15 2.38 2.34"}, "moving_most_across_the_top": "Ni, 2.2 Å from the guest", "at_the_end": {"neighbours": {"Ni": {"count": 7, "shortest_Å": 2.18, "mean_Å": 2.55}, "W": {"count": 6, "shortest_Å": 2.38, "mean_Å": 2.86}}, "charge_e": 0.81, "volume_Å³": 9.3, "moment_μB": 0.0}, "jump_Å": 2.13, "neighbours_left_behind": 6, "other_atoms_that_moved_over_1_Å": ["Ni 2.2", "Ni 1.1"], "band": [[0.0, 0.0], [0.1, 0.08], [0.5, 0.15], [0.9, 0.55], [1.2, 0.69], [1.5, 0.33], [1.6, 0.19], [2.0, 0.04], [2.1, -0.05]], "other_bands'_tops_eV": ["0.69", "0.69", "0.69", "0.69", "0.71"], "moved_with_spin": true, "rise_in_the_cell's_pressure_from_start_to_top_GPa": 0.38}}, {"cell": 3, "took_the_site_of_a_host_atom": "Ni", "solution_energy_eV": {"r²SCAN": -0.13, "PBEsol": 0.0, "RPBE": 0.02}, "barrier_eV": {"r²SCAN": 1.37, "PBEsol": 1.31, "RPBE": 1.16}, "top_over_the_element_eV": {"r²SCAN": 1.25, "PBEsol": 1.31, "RPBE": 1.18}, "end_over_start_eV": {"r²SCAN": 0.84, "PBEsol": 0.8, "RPBE": 0.6}, "log10_of_the_hop's_rate_per_s": {"100 °C": {"r²SCAN": -5.7, "PBEsol": -4.8, "RPBE": -2.8, "spread": 2.9}, "400 °C": {"r²SCAN": 2.9, "PBEsol": 3.3, "RPBE": 4.4, "spread": 1.5}}, "in_r²SCAN": {"start's_distance_from_the_void_Å": 1.6, "at_the_start": {"neighbours": {"Ni": {"count": 9, "shortest_Å": 2.43, "mean_Å": 2.68}, "W": {"count": 6, "shortest_Å": 2.76, "mean_Å": 2.91}}, "charge_e": 1.05, "volume_Å³": 10.1, "moment_μB": 0.8, "cell's_moment_μB": 1.5, "moment's_size_in_each_method_μB": {"r²SCAN": 0.8, "PBEsol": 0.0, "RPBE": 0.0}, "atoms_near": "Ni -1.75 1.55 -0.66; Ni 0.54 1.88 -1.63; Ni 0.07 -1.81 -1.84; Ni 0.08 0.54 2.54; Ni 2.15 0.46 1.46; Ni -1.11 0.09 -2.44; W -2.27 -1.44 -0.63; W 0.49 2.62 0.75; W 0.97 -1.69 2.05; Ni -0.03 -2.83 0.28; W 2.38 -1.45 -0.60; Ni 1.44 0.06 -2.48; Ni -1.92 1.42 1.72; W -1.87 -1.18 2.02; W 2.95 1.13 -0.73"}, "host_atoms_displaced_over_1_Å_at_the_start": {"Ni": 2}, "rise_in_the_cell's_pressure_on_insertion_GPa": 2.86, "estimated_change_at_a_relaxed_volume_eV": {"solution_energy": -0.12, "barrier": -0.03}, "at_the_top": {"neighbours": {"Ni": {"count": 8, "shortest_Å": 2.32, "mean_Å": 2.8}, "W": {"count": 6, "shortest_Å": 2.4, "mean_Å": 2.79}}, "charge_e": 0.82, "volume_Å³": 10.1, "moment_μB": 0.0, "atoms_near": "Ni 1.84 1.10 -0.88; W -1.38 -1.00 -1.69; W -1.01 -0.30 2.21; W 2.20 -0.76 1.12; Ni -0.23 2.37 -1.09; Ni -0.74 2.23 1.25; W -2.35 1.28 -0.26; Ni 1.37 1.44 1.82; Ni 1.45 -2.47 -0.42; Ni 1.38 -0.95 -2.37; Ni 0.36 -2.42 1.91; Ni 0.27 1.05 -2.98; W -0.92 -3.06 -0.11; W -3.14 -1.28 0.54"}, "moving_most_across_the_top": "Ni, 4.7 Å from the guest", "at_the_end": {"neighbours": {"Ni": {"count": 8, "shortest_Å": 2.47, "mean_Å": 2.82}, "W": {"count": 7, "shortest_Å": 2.4, "mean_Å": 2.8}}, "charge_e": 0.92, "volume_Å³": 10.0, "moment_μB": 0.0}, "jump_Å": 2.64, "neighbours_left_behind": 7, "other_atoms_that_moved_over_1_Å": ["Ni 2.6", "W 2.1", "Ni 2.0", "Ni 1.7", "Ni 1.1", "W 1.0", "Ni 1.0"], "band": [[0.0, 0.0], [0.4, 0.33], [0.7, 0.63], [1.1, 1.16], [1.3, 1.42], [1.5, 1.5], [1.8], [2.0, 1.48], [2.4, 1.34], [2.5, 1.21], [2.6, 0.98]], "other_bands'_tops_eV": ["1.67", "1.82 (unfinished)", "2.11 (unfinished)", "2.23 (unfinished)"], "moved_with_spin": true, "rise_in_the_cell's_pressure_from_start_to_top_GPa": 0.29}}], "run_times": ["a search for paths on the learned potential PET-MAD-S 1.6 (101 atoms): 5,425 s on 16 vCPUs (AMD EPYC).", "r²SCAN relaxations and elastic bands in our DFT code, for a guest in a void, 16 runs (101 atoms): 26 to 537 s each on one H100.", "searches for saddles and their ends with a learned potential, and not DFT, 7 runs (101 atoms): 32 to 128 s each on one shared H100.", "searches for lower electronic states, and single points in r²SCAN, PBEsol and RPBE, in our DFT code, 7 runs (100 to 101 atoms): 49 to 157 s each on one H100.", "a search for paths on the learned potential PET-MAD-S 1.6 (101 atoms): 2,496 s on 4 vCPUs (AMD EPYC).", "r²SCAN relaxation of an element's crystal in our DFT code (1 atoms): 10 s on 8 vCPUs (AMD EPYC).", "PBEsol relaxation of an element's crystal in our DFT code (1 atoms): 8 s on 8 vCPUs (AMD EPYC).", "RPBE relaxation of an element's crystal in our DFT code (1 atoms): 8 s on 8 vCPUs (AMD EPYC).", "searches for lower electronic states, and single points in r²SCAN, PBEsol and RPBE, in our DFT code, 2 runs (100 atoms): 46 to 49 s each on one H200."]}